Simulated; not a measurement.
{"formula": "MoBr2Cl", "space_group": "Pmmn", "property": "magnetocrystalline anisotropy and orbital moments", "method": {"name": "r²SCAN with spin–orbit coupling, in the projected form, by second variation, without the spins' canting", "program": "dft", "known_error": "On insulators with first-row d³ or high-spin d⁵ ions in our tests, it missed the measured anisotropy by up to 0.35 meV per magnetic atom. On eight of those in the DFT code, second variation missed by up to 0.13 meV, which was half of that crystal's measured value, and gave the wrong sign for one with a tiny anisotropy. r²SCAN has no unique form for spins that can tilt. On 60 random magnets with small cells, in the DFT code but with older PAW data and coarser k-meshes, the spin–orbit part in its multicollinear form, which we trust less, differed from the projected form's by a median of 21%, and had the other sign for 6."}, "notes": ["These values belong to the calculated collinear order, which may well not be the real one, and another order would have others.", "Spin–orbit coupling is added to the collinear state by second variation. In r²SCAN the spin moments within atomic spheres are Mo ±1.95 μB. This calculation leaves out the U, so its moments and gap differ from the ground state's. Without spin–orbit coupling, and on a rough k-mesh, the gap is about 2.3 eV.", "With 4d and 5d ions we have set three insulators against measurements, whose sizes are uncertain by a factor of two or three. For SrRu₂O₆ and NaOsO₃ r²SCAN gave the measured easy axis, but a smaller size, by up to about five times, or fifteen with canting left out. For (NH₄)₂ReF₆, with rubidium standing in for its ammonium, it gave about twice the size that a powder's susceptibility suggests, and the other sign.", "The anisotropy is for 0 K, and includes the dipolar energy. We haven't tested the orbital moments against measurements.", "The remaining notes are on the crystal's structure and ground state.", "r²SCAN+U+rVV10 can choose the wrong magnetic order, or give one to a crystal that really has none."], "caution": "The crystal's structure or ground state is in some doubt; see the notes after the results.", "values": {"anisotropy_constant_MJ_per_m3": 0.23, "anisotropy_energy_meV_per_magnetic_atom": 0.16, "easy_axis": "b", "hard_axis": "a", "direction_is_clear_of_the_known_error": false, "orbital_moments_μB": {"spins along b": {"Mo": -0.02}, "spins along c": {"Mo": -0.025}}}, "structure": {"origin_choice": 2, "cell": {"a": 6.347, "b": 11.121, "c": 6.475}, "sites": [["Mo", "4f", -0.0023, 0.25, 0.2422], ["Br", "2a", 0.25, 0.25, 0.9219], ["Br", "2b", 0.25, 0.75, 0.4345], ["Br", "4e", 0.25, 0.0879, 0.398], ["Cl", "4e", 0.25, 0.6, 0.9039]], "relaxed_in": "r²SCAN+U+rVV10 (U = 2.7 eV on Mo)", "starting_structure": "a calculated one, made by putting other elements into a structure from the Materials Project or the Crystallography Open Database and relaxing it with the learned potential PET-OMat"}, "ground_state": {"method": "r²SCAN+U+rVV10", "program": "dft", "energy_above_hull_meV_per_atom": 38, "magnetic_order": "antiferromagnetic"}, "notes_on_the_results": {"notes": ["In the calculated order, spins are opposed in all of the Mo–Mo pairs at 3.14 Å and in all at 3.20 Å. The real crystal's pattern can be another.", "The easiest direction comes out as b. Spins along c cost 0.164 meV per magnetic atom more, and along a, the hardest, 0.539. The barrier between the first two is K = 0.230 MJ/m³. In our tests on insulators semilocal functionals have missed by as much as this K, so which direction is easiest is in some doubt.", "In meV per magnetic atom, the energy along c less that along b is made of +0.163 from spin–orbit coupling in second variation and +0.000 from the dipolar fields between the atoms (without a sample's shape). Half the change in each element's spin–orbit energy is Mo +0.031, Br +0.147, Cl −0.025. That splits what two elements cause together equally between them, and would add up to the first part if second order were exact.", "Orbital moments are means over a site's atoms, projected on orthogonalised (Löwdin) atomic orbitals, in second variation, and positive where parallel to the atom's spin.", "The dipolar part is summed over the spin density of the run without spin–orbit coupling. It leaves out each atom's field on itself, taking an atom to be all the points that lie nearest to it.", "In its projected form, r²SCAN sees the spin density only along the direction that is being tested, so a tilt of the spins away from that direction has no exchange field. Symmetry lets the spins cant when they lie along some of these directions. The projected form leaves out the energy of that canting, which can exceed the whole anisotropy, and reverse its sign. Second variation in the multicollinear form, which includes canting but can also give an ion a false anisotropy, above all one of spin ½, would make the whole energy along c less that along b +0.167 meV per magnetic atom, in place of +0.164.", "The finest k-mesh has 144 points, with a smearing of 0.05 eV. The directions are compared by their free energies at that smearing. The PAW data and the cutoff, of 495 eV, are the defaults of the DFT code.", "The remaining notes are on the crystal's structure and ground state.", "The crystal's relaxation moved far from the starting structure.", "A U works against bonds between atoms of Mo or W, and favours moments in their place. In this crystal, atoms of Mo or W have moments, and their polyhedra share edges or faces. Not all such neighbours really bond. But if these do, their moments, their couplings and the gap may be false, and a form with shorter bonds may be more stable.", "The gap in r²SCAN+U+rVV10 may be too narrow, but a U on Mo or W can also open a gap in a crystal that is really a metal."]}, "run_times": {"this_property": ["r²SCAN single point (16 atoms, 18 k-points, spin-polarised): 21 s on 4 vCPUs (Intel Xeon).", "NumPy and SciPy, dipolar sum over the spin density: 16 s on 4 vCPUs (Intel Xeon).", "r²SCAN single point with force-theorem magnetic anisotropy, continued from the converged state, 3 runs (16 atoms, 18 k-points, spin-polarised): from 49 s to 3.1 min (144-point k-mesh for the non-self-consistent bands) on 4 vCPUs (Intel Xeon), summing to 6.1 min.", "Together these used 27 vCPU-minutes."]}}